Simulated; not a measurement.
{"formula": "Ta3Nb3Ir2", "space_group": "R32", "property": "optical response and colour of a metal", "method": {"name": "r²SCAN", "program": "dft", "known_error": "In our tests on 21 metals, its reflectance near 633 nm missed the measured one by 4 percentage points in the median, but by 19 to 28 in copper, TiN and AuAl₂, and in an earlier test by 38 in VN."}, "notes": ["The spectrum is that of independent particles, without local fields or spin–orbit coupling. The free electrons' damping isn't calculated, but taken as 0.1 eV. The transitions between bands are smeared by 0.1 eV, and their lifetimes, which would smooth peaks and dips, are left out.", "A reflectance is a flat surface's at normal incidence, and the colour is that of its mirror reflection in daylight. They and ε are means over polarisations. The film is free-standing and has that mean ε, and the sunlight is AM1.5G. The sphere is far smaller than the wavelength, and a value for a range is a mean over photon energy.", "The lowest plasmon is taken as the first energy at which ε₁ rises through zero with an ε₂ under 2, or under 5 if that zero is sharp. The strongest peak of energy loss can lie far higher. Over 8 eV ε₁ often grazes zero, so the plasmon can be many eV wide, and another zero could have counted. Its energy hasn't been tested against measurement."], "structure": {"cell": {"a": 7.277, "c": 8.912}, "sites": [["Ta", "9d", 0.7503, 0, 0], ["Nb", "9e", 0.2503, 0, 0.5], ["Ir", "6c", 0, 0, 0.2482]], "relaxed_in": "r²SCAN", "starting_structure": "a calculated one from the Open Quantum Materials Database"}, "values": {"unscreened_plasma_energy_of_free_electrons_eV": 3.89, "polarisation_of_plasmon_and_onset": "none, as they are those of the mean ε", "lowest_plasmon_eV": 16.83, "interband_onset_eV": null, "reflectance_percent": {"450 nm": 65, "550 nm": 62, "633 nm": 64, "650 nm": 64}, "permittivity_at_633_nm": {"ε1": 0.56, "ε2": 39}, "interband_ε2": {"0.5 eV": 86, "0.75 eV": 68, "1 eV": 61, "1.25 eV": 39, "1.5 eV": 41, "2 eV": 38, "3 eV": 19, "5 eV": 11}, "colour_CIELAB": {"L*": 84, "a*": 1, "b*": -1, "C*": 1}, "sunlight_absorbed_by_an_opaque_piece_percent": 35, "daylight_through_a_10_nm_film_percent": 11, "width_of_hyperbolic_range_eV": 0.0, "absorption_of_a_small_sphere_in_water_um2_per_um3": {"400 to 700 nm": 9.2, "700 to 1350 nm": 3.1}, "mean_interband_ε2_from_800_to_2500_nm": 56}, "ground_state": {"method": "r²SCAN", "program": "dft", "energy_above_hull_meV_per_atom": 1, "magnetic_order": "none"}, "notes_on_the_results": {"notes": ["The mean ε₁ first rises through zero at 0.35 eV, but with an ε₂ of 118 that is too damped to count as a plasmon. The lowest zero that is sharp, or has little loss, is the plasmon at 16.83 eV.", "Up to 8 eV, the mean ε₂ of the transitions between bands has local peaks of 97 at 0.4 eV and 12 at 5.2 eV. It is already over 1 at 0.3 eV, the lowest energy that is looked at, so no onset is given. A clear window, in which it stays under 1 just above the plasmon, is looked for only where the plasmon lies under 5 eV.", "Between 0.5 and 5 eV, a small sphere of it in water absorbs with its most prominent peak at 4.76 eV, where its cross-section for each volume is 49 μm² per μm³ and ε is −0.71 + 9.6i. The sphere's plasmon needs ε₁ near −3.5 and a small ε₂."]}, "run_times": {"this_property": ["r²SCAN single point with independent-particle optics (8 atoms, 500 k-points, 138 bands, k·p interpolation between the k-points): 84 s on 4 vCPUs (AMD EPYC)."]}}